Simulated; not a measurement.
{"material": "amorphous Al₀.₆Si₀.₄O₁.₇ on GaAs", "family": "amorphous insulators on silicon, germanium and other cubic channels", "design": {"channel": "GaAs", "host": "Al", "guest": "Si", "share": 0.4, "nitrogen": 0}, "what": "one periodic stack of amorphous Al₀.₆Si₀.₄O₁.₇ and GaAs(001), with two interfaces", "formula": "Al34Ga48As40O109Si23", "method": "A stack is periodic, with two abrupt interfaces on GaAs(001), and has no native oxide, interlayer, hydrogen or fixed charge. Both of the channel's faces end in Ga. The insulator has just enough extra anions to take the electrons of the faces' cut bonds. The insulator was melted and quenched between the faces by the learned potential PET-MAD, with every mass set to 25 u, under restraints that keep the channel whole, its back bonds free of anions, the anions apart and the film unpolarised. Then r²SCAN relaxed it for up to about eight steps at one k-point, with the channel's inner planes held, and lined up the two sides by the potentials at their atoms. The insulator's edges are medians over 6 cells of the glass alone, which PET-MAD quenched and r²SCAN relaxed. They are from PBE0 with 1/ε∞ of exact exchange, in one snapshot of PET-MAD's zero-point and 300 K vibrations. The channel's edges are HSE06's at r²SCAN's lattice, with the valence edge raised as spin–orbit coupling raises r²SCAN's. The code is our DFT code, but for the channel's lattice and spin–orbit shift and the glass's ε∞, which are VASP's.", "check_against_measurements": {"summary": "This method failed its check, against internal photoemission from one group on 12 channels and photoemission from seven groups on silicon. Between channels, a change in the insulator's conduction edge over the channel's valence edge was 0.68 eV off (root mean square), where 0.5 was allowed and predicting no change gives 0.70. A change of insulator was 0.69 eV off for electrons, against 0.64, and 0.87 for holes, against 0.92. Without silica, both were about twice as far off as predicting no change. Against internal photoemission, the conduction edges of insulators other than silica lay 0.5 eV too low on silicon, on average, and 0.5 eV too high on germanium. Barriers for holes were 0.7 eV too high on average, and Al₂O₃'s and HfO₂'s on silicon 0.9 to 2.3 eV too high. Nine of the alloy channels weren't compared, SiGe among them. The channel's gap, which the barrier for electrons subtracts, is unchecked, as are the density, the permittivity and the bonds.", "properties": {}}, "caveats": ["The potential feels no long-range field, and it sets where the ions near the interface end up, and so the interface's dipole. Melting eight pairs again in r²SCAN moved their mean barriers by up to 0.7 eV, and the standard errors leave that out.", "A stack has a gap if r²SCAN gives it over 0.3 eV at its one k-point. The others are averaged in, and the mean is unsound if they are the majority.", "By our own rule, a cell is partly crystallised if its cations' strongest Bragg peak is over half a perfect crystal's. Glassy ones have 0.15 to 0.4 of it, and some lie between.", "The hybrid's gaps of these glasses can miss those of real films by about 2 eV either way. Silica's is 9.9 eV against a measured 8.9 (Afanas'ev and Stesmans, 2000)."], "against_photoemission": "This very pair wasn't compared. In the check's Al₂O₃ on GaAs, the insulator's conduction edge over the channel's valence edge is 0.12 eV below one group's measured value, and the barrier for holes is 1.19 eV above what follows from that group's gap of the insulator. This design may miss by another amount.", "this_stack": {"electron_barrier_ev": 2.678, "hole_barrier_ev": 4.231, "r2scan_gap_at_one_k_point_ev": 1.844}, "mean_of_all_stacks": {"electron_barrier_ev": 2.93, "hole_barrier_ev": 3.979, "percent_with_a_gap": 100.0}, "partly_crystallised": false, "strongest_bragg_peak_of_the_cations": 0.196, "mean_atom_of_the_channel_faces": {"bonds_to_insulator_anions": 2.312, "bonds_to_insulator_cations": 0.375, "bonds_along_the_face": 0.0, "share_with_under_four_bonds": 0.0}, "largest_force_left_ev_angstrom": 0.248, "quench_ps": 14.1, "structure_from_learned_potential": {"lattice_angstrom": [[11.336, 0.0, 0.0], [0.0, 11.336, 0.0], [0.0, 0.0, 32.81]], "sites_fractional": [["Ga", 0.9892, 0.9897, 0.426], ["Ga", 0.2752, 0.2921, 0.435], ["Ga", 0.9774, 0.4812, 0.4396], ["Ga", 0.2864, 0.757, 0.4282], ["Ga", 0.5148, 0.0151, 0.4254], ["Ga", 0.7451, 0.2527, 0.4324], ["Ga", 0.5071, 0.5012, 0.4273], ["Ga", 0.7733, 0.7714, 0.4354], ["As", 0.1229, 0.3836, 0.3925], ["As", 0.3738, 0.1403, 0.3899], ["As", 0.135, 0.8731, 0.3902], ["As", 0.3917, 0.6302, 0.3823], ["As", 0.6343, 0.3791, 0.3871], ["As", 0.8784, 0.1344, 0.3884], ["As", 0.6365, 0.8772, 0.3883], ["As", 0.8806, 0.6275, 0.3934], ["Ga", 0.0077, 0.2558, 0.3462], ["Ga", 0.2524, 0.0061, 0.3468], ["Ga", 0.0036, 0.7506, 0.3471], ["Ga", 0.2508, 0.5036, 0.3461], ["Ga", 0.5013, 0.2541, 0.3452], ["Ga", 0.7541, 0.0049, 0.3452], ["Ga", 0.5117, 0.7586, 0.3432], ["Ga", 0.7575, 0.5091, 0.3461], ["As", 0.125, 0.125, 0.3023], ["As", 0.375, 0.375, 0.3023], ["As", 0.125, 0.625, 0.3023], ["As", 0.375, 0.875, 0.3023], ["As", 0.625, 0.125, 0.3023], ["As", 0.875, 0.375, 0.3023], ["As", 0.625, 0.625, 0.3023], ["As", 0.875, 0.875, 0.3023], ["Ga", 0.0, 0.0, 0.2591], ["Ga", 0.25, 0.25, 0.2591], ["Ga", 0.0, 0.5, 0.2591], ["Ga", 0.25, 0.75, 0.2591], ["Ga", 0.5, 0.0, 0.2591], ["Ga", 0.75, 0.25, 0.2591], ["Ga", 0.5, 0.5, 0.2591], ["Ga", 0.75, 0.75, 0.2591], ["As", 0.125, 0.375, 0.216], ["As", 0.375, 0.125, 0.216], ["As", 0.125, 0.875, 0.216], ["As", 0.375, 0.625, 0.216], ["As", 0.625, 0.375, 0.216], ["As", 0.875, 0.125, 0.216], ["As", 0.625, 0.875, 0.216], ["As", 0.875, 0.625, 0.216], ["Ga", 0.0, 0.25, 0.1728], ["Ga", 0.25, 0.0, 0.1728], ["Ga", 0.0, 0.75, 0.1728], ["Ga", 0.25, 0.5, 0.1728], ["Ga", 0.5, 0.25, 0.1728], ["Ga", 0.75, 0.0, 0.1728], ["Ga", 0.5, 0.75, 0.1728], ["Ga", 0.75, 0.5, 0.1728], ["As", 0.125, 0.125, 0.1296], ["As", 0.375, 0.375, 0.1296], ["As", 0.125, 0.625, 0.1296], ["As", 0.375, 0.875, 0.1296], ["As", 0.625, 0.125, 0.1296], ["As", 0.875, 0.375, 0.1296], ["As", 0.625, 0.625, 0.1296], ["As", 0.875, 0.875, 0.1296], ["Ga", 0.9918, 0.0048, 0.0871], ["Ga", 0.2564, 0.2456, 0.0807], ["Ga", 0.9994, 0.5002, 0.084], ["Ga", 0.2462, 0.7555, 0.0882], ["Ga", 0.494, 0.0055, 0.0866], ["Ga", 0.7552, 0.2456, 0.0866], ["Ga", 0.4957, 0.4992, 0.088], ["Ga", 0.7606, 0.7458, 0.086], ["As", 0.1186, 0.3665, 0.0349], ["As", 0.3896, 0.1226, 0.0339], ["As", 0.1274, 0.89, 0.0478], ["As", 0.3632, 0.6229, 0.0461], ["As", 0.6256, 0.3719, 0.0481], ["As", 0.8693, 0.1181, 0.0391], ["As", 0.6253, 0.879, 0.0492], ["As", 0.8968, 0.6385, 0.04], ["Ga", 0.0036, 0.2182, 0.9907], ["Ga", 0.2495, 0.9886, 0.9937], ["Ga", 0.0762, 0.7622, 0.9916], ["Ga", 0.231, 0.5174, 0.997], ["Ga", 0.5386, 0.2539, 0.9936], ["Ga", 0.7061, 0.0176, 0.9983], ["Ga", 0.5166, 0.7342, 0.012], ["Ga", 0.7406, 0.5178, 0.0142], ["O", 0.4897, 0.5836, 0.6005], ["O", 0.3502, 0.6458, 0.6681], ["O", 0.9676, 0.9061, 0.7271], ["O", 0.8664, 0.3229, 0.5391], ["Al", 0.9838, 0.1483, 0.8199], ["Al", 0.9934, 0.2968, 0.5672], ["O", 0.9997, 0.0498, 0.4827], ["Si", 0.2864, 0.3109, 0.8649], ["Al", 0.6687, 0.929, 0.636], ["O", 0.0916, 0.4152, 0.555], ["O", 0.2629, 0.6529, 0.4676], ["O", 0.7401, 0.4672, 0.9583], ["O", 0.7175, 0.9038, 0.8625], ["O", 0.9693, 0.6691, 0.7288], ["Si", 0.9648, 0.9312, 0.9219], ["Al", 0.779, 0.7641, 0.8755], ["Si", 0.4864, 0.1825, 0.8197], ["O", 0.33, 0.5572, 0.95], ["O", 0.4562, 0.7059, 0.7439], ["O", 0.2997, 0.117, 0.7125], ["Si", 0.0579, 0.3899, 0.8579], ["Al", 0.881, 0.7905, 0.7472], ["Al", 0.4481, 0.6702, 0.8027], ["Si", 0.9239, 0.932, 0.5028], ["Al", 0.2858, 0.7983, 0.6436], ["Al", 0.9204, 0.5465, 0.6869], ["Al", 0.1363, 0.1142, 0.5028], ["Al", 0.536, 0.7247, 0.6026], ["Al", 0.5978, 0.1493, 0.4939], ["O", 0.5251, 0.9512, 0.7337], ["Si", 0.0518, 0.5735, 0.9194], ["Al", 0.5835, 0.8403, 0.9281], ["O", 0.6895, 0.3144, 0.6726], ["O", 0.5354, 0.5345, 0.9151], ["O", 0.6875, 0.0621, 0.6588], ["Al", 0.6044, 0.4272, 0.7918], ["O", 0.121, 0.7951, 0.6775], ["Al", 0.3514, 0.9294, 0.8946], ["O", 0.3655, 0.4034, 0.8899], ["O", 0.989, 0.2742, 0.618], ["O", 0.8677, 0.0287, 0.9334], ["O", 0.7022, 0.157, 0.7299], ["O", 0.3312, 0.2947, 0.5717], ["Si", 0.9763, 0.2755, 0.6665], ["O", 0.1009, 0.196, 0.546], ["O", 0.9001, 0.8005, 0.8004], ["Si", 0.3651, 0.944, 0.4895], ["O", 0.2382, 0.802, 0.9792], ["Si", 0.1006, 0.6723, 0.705], ["Al", 0.2097, 0.7303, 0.856], ["O", 0.9258, 0.3967, 0.6831], ["Al", 0.3514, 0.5398, 0.4836], ["Si", 0.0361, 0.9169, 0.6843], ["O", 0.3806, 0.8849, 0.4438], ["O", 0.6436, 0.117, 0.4435], ["Al", 0.5737, 0.9256, 0.8393], ["O", 0.3364, 0.8495, 0.6932], ["O", 0.1897, 0.3906, 0.8401], ["O", 0.6173, 0.7787, 0.6501], ["Si", 0.2068, 0.9825, 0.8138], ["O", 0.3948, 0.3816, 0.6449], ["O", 0.3785, 0.4148, 0.4491], ["O", 0.5992, 0.9675, 0.5881], ["Si", 0.5095, 0.0891, 0.5799], ["Al", 0.7505, 0.283, 0.8406], ["O", 0.9276, 0.8311, 0.8811], ["O", 0.6275, 0.627, 0.9934], ["Si", 0.3681, 0.265, 0.6182], ["Al", 0.3258, 0.7206, 0.9453], ["O", 0.8936, 0.2732, 0.9472], ["O", 0.675, 0.9961, 0.7973], ["O", 0.3659, 0.2478, 0.8307], ["Al", 0.6525, 0.5896, 0.9416], ["O", 0.2567, 0.4653, 0.5162], ["O", 0.5435, 0.8016, 0.8058], ["O", 0.7674, 0.5353, 0.7063], ["O", 0.3098, 0.6886, 0.8211], ["O", 0.7784, 0.8549, 0.6031], ["O", 0.477, 0.0396, 0.4834], ["O", 0.584, 0.1521, 0.545], ["O", 0.2154, 0.2439, 0.4849], ["Si", 0.1996, 0.1447, 0.6796], ["Al", 0.6943, 0.6683, 0.6831], ["O", 0.4747, 0.1329, 0.7725], ["Si", 0.1246, 0.5284, 0.5254], ["Si", 0.7852, 0.381, 0.5051], ["O", 0.4884, 0.18, 0.6171], ["O", 0.1253, 0.1215, 0.9719], ["Al", 0.4442, 0.5243, 0.6456], ["O", 0.5946, 0.2841, 0.8204], ["Al", 0.0874, 0.7754, 0.566], ["O", 0.38, 0.8426, 0.5232], ["O", 0.0017, 0.2615, 0.8547], ["O", 0.2222, 0.221, 0.895], ["O", 0.22, 0.6711, 0.7331], ["O", 0.2037, 0.8428, 0.5964], ["O", 0.9261, 0.0061, 0.8353], ["O", 0.6707, 0.1721, 0.97], ["Si", 0.344, 0.7176, 0.7126], ["O", 0.303, 0.0111, 0.9379], ["O", 0.977, 0.8357, 0.9571], ["O", 0.2631, 0.1844, 0.6378], ["O", 0.6521, 0.9462, 0.9544], ["O", 0.8371, 0.6802, 0.657], ["O", 0.6882, 0.725, 0.917], ["O", 0.8961, 0.8766, 0.4561], ["O", 0.107, 0.6487, 0.8832], ["Al", 0.6352, 0.6297, 0.5106], ["O", 0.1099, 0.606, 0.9653], ["O", 0.3828, 0.0354, 0.5685], ["O", 0.9115, 0.5719, 0.9255], ["O", 0.8006, 0.4017, 0.8788], ["O", 0.5811, 0.5397, 0.6756], ["Al", 0.6118, 0.0688, 0.7558], ["O", 0.0184, 0.8693, 0.5309], ["O", 0.7186, 0.7676, 0.7309], ["O", 0.497, 0.882, 0.8861], ["O", 0.2827, 0.9977, 0.8544], ["O", 0.0356, 0.5318, 0.4874], ["O", 0.8791, 0.1736, 0.6779], ["Si", 0.7379, 0.1775, 0.6834], ["Al", 0.5774, 0.8148, 0.7528], ["Si", 0.887, 0.784, 0.6259], ["O", 0.5208, 0.0734, 0.8477], ["O", 0.1166, 0.087, 0.8036], ["O", 0.9747, 0.7235, 0.596], ["Al", 0.8622, 0.4212, 0.9291], ["O", 0.5999, 0.3995, 0.7408], ["O", 0.8312, 0.1812, 0.8095], ["Al", 0.7015, 0.8748, 0.5556], ["Al", 0.1783, 0.0985, 0.9211], ["O", 0.757, 0.4272, 0.8085], ["Si", 0.8322, 0.5027, 0.8421], ["O", 0.1186, 0.8567, 0.8293], ["O", 0.7034, 0.7364, 0.4817], ["Si", 0.9728, 0.8708, 0.8338], ["O", 0.238, 0.0044, 0.4946], ["O", 0.124, 0.0211, 0.6731], ["O", 0.4699, 0.7703, 0.9577], ["O", 0.45, 0.3571, 0.9634], ["O", 0.7435, 0.163, 0.8782], ["O", 0.1487, 0.6505, 0.5464], ["Al", 0.338, 0.8906, 0.5712], ["O", 0.7242, 0.5043, 0.5158], ["O", 0.0728, 0.5707, 0.6737], ["O", 0.0781, 0.9935, 0.9025], ["O", 0.2898, 0.9457, 0.7767], ["O", 0.6854, 0.2834, 0.488], ["Si", 0.4265, 0.4569, 0.9296], ["O", 0.5253, 0.5436, 0.8082], ["O", 0.0989, 0.2409, 0.6906], ["O", 0.2888, 0.7852, 0.8985], ["O", 0.5072, 0.5733, 0.4823], ["Si", 0.6621, 0.4328, 0.6991], ["Al", 0.7847, 0.1589, 0.9304], ["Al", 0.771, 0.0466, 0.8378], ["O", 0.7962, 0.9528, 0.5236], ["O", 0.4132, 0.818, 0.6108], ["Al", 0.2187, 0.3161, 0.5378], ["O", 0.0636, 0.43, 0.9071], ["O", 0.9732, 0.4866, 0.8348], ["O", 0.6202, 0.7388, 0.555], ["Al", 0.3776, 0.021, 0.7419], ["O", 0.9356, 0.8986, 0.6499], ["O", 0.7892, 0.6333, 0.8488], ["O", 0.8555, 0.3801, 0.4589]]}, "structure_after_r2scan": {"lattice_angstrom": [[11.336, 0.0, 0.0], [0.0, 11.336, 0.0], [0.0, 0.0, 32.81]], "sites_fractional": [["Ga", 0.9817, 0.9815, 0.426], ["Ga", 0.2672, 0.284, 0.435], ["Ga", 0.9678, 0.4733, 0.4388], ["Ga", 0.2799, 0.7503, 0.4286], ["Ga", 0.5108, 0.0107, 0.4249], ["Ga", 0.736, 0.245, 0.432], ["Ga", 0.4983, 0.4935, 0.4278], ["Ga", 0.7652, 0.7649, 0.4342], ["As", 0.1172, 0.3793, 0.3925], ["As", 0.3708, 0.137, 0.3899], ["As", 0.1303, 0.8688, 0.3905], ["As", 0.3879, 0.626, 0.3827], ["As", 0.6287, 0.3754, 0.3873], ["As", 0.8748, 0.1298, 0.3889], ["As", 0.6329, 0.8742, 0.3878], ["As", 0.8762, 0.6228, 0.3931], ["Ga", 0.0042, 0.252, 0.346], ["Ga", 0.2496, 0.0024, 0.3469], ["Ga", 0.0001, 0.7474, 0.3469], ["Ga", 0.2475, 0.5001, 0.3463], ["Ga", 0.498, 0.2516, 0.345], ["Ga", 0.7518, 0.0022, 0.345], ["Ga", 0.5082, 0.7553, 0.3433], ["Ga", 0.7539, 0.5055, 0.346], ["As", 0.125, 0.125, 0.3023], ["As", 0.375, 0.375, 0.3023], ["As", 0.125, 0.625, 0.3023], ["As", 0.375, 0.875, 0.3023], ["As", 0.625, 0.125, 0.3023], ["As", 0.875, 0.375, 0.3023], ["As", 0.625, 0.625, 0.3023], ["As", 0.875, 0.875, 0.3023], ["Ga", 0.0, 0.0, 0.2591], ["Ga", 0.25, 0.25, 0.2591], ["Ga", 0.0, 0.5, 0.2591], ["Ga", 0.25, 0.75, 0.2591], ["Ga", 0.5, 0.0, 0.2591], ["Ga", 0.75, 0.25, 0.2591], ["Ga", 0.5, 0.5, 0.2591], ["Ga", 0.75, 0.75, 0.2591], ["As", 0.125, 0.375, 0.216], ["As", 0.375, 0.125, 0.216], ["As", 0.125, 0.875, 0.216], ["As", 0.375, 0.625, 0.216], ["As", 0.625, 0.375, 0.216], ["As", 0.875, 0.125, 0.216], ["As", 0.625, 0.875, 0.216], ["As", 0.875, 0.625, 0.216], ["Ga", 0.0, 0.25, 0.1728], ["Ga", 0.25, 0.0, 0.1728], ["Ga", 0.0, 0.75, 0.1728], ["Ga", 0.25, 0.5, 0.1728], ["Ga", 0.5, 0.25, 0.1728], ["Ga", 0.75, 0.0, 0.1728], ["Ga", 0.5, 0.75, 0.1728], ["Ga", 0.75, 0.5, 0.1728], ["As", 0.125, 0.125, 0.1296], ["As", 0.375, 0.375, 0.1296], ["As", 0.125, 0.625, 0.1296], ["As", 0.375, 0.875, 0.1296], ["As", 0.625, 0.125, 0.1296], ["As", 0.875, 0.375, 0.1296], ["As", 0.625, 0.625, 0.1296], ["As", 0.875, 0.875, 0.1296], ["Ga", 0.9968, 0.0021, 0.0853], ["Ga", 0.2509, 0.2529, 0.0819], ["Ga", 0.0018, 0.4969, 0.0848], ["Ga", 0.2507, 0.753, 0.0866], ["Ga", 0.4949, 0.0035, 0.0864], ["Ga", 0.7572, 0.2422, 0.0867], ["Ga", 0.4984, 0.4972, 0.0887], ["Ga", 0.7558, 0.7495, 0.0867], ["As", 0.1137, 0.3714, 0.0347], ["As", 0.3869, 0.1324, 0.0371], ["As", 0.1301, 0.8852, 0.0434], ["As", 0.3641, 0.6094, 0.0474], ["As", 0.6258, 0.3687, 0.0488], ["As", 0.8612, 0.1094, 0.0391], ["As", 0.6214, 0.8737, 0.047], ["As", 0.8907, 0.6348, 0.0423], ["Ga", 0.9879, 0.2227, 0.993], ["Ga", 0.2335, 0.0285, 0.9982], ["Ga", 0.0433, 0.7381, 0.9962], ["Ga", 0.2087, 0.5347, 0.9954], ["Ga", 0.5344, 0.2518, 0.9952], ["Ga", 0.6972, 0.0058, 0.9935], ["Ga", 0.5078, 0.7248, 0.0122], ["Ga", 0.7366, 0.5142, 0.0137], ["O", 0.4807, 0.5667, 0.6011], ["O", 0.3307, 0.628, 0.6659], ["O", 0.9189, 0.9122, 0.7353], ["O", 0.8506, 0.3108, 0.5376], ["Al", 0.9548, 0.1372, 0.8193], ["Al", 0.977, 0.2832, 0.5655], ["O", 0.9899, 0.0391, 0.4832], ["Si", 0.2631, 0.3048, 0.8664], ["Al", 0.6577, 0.9188, 0.6356], ["O", 0.0757, 0.4022, 0.554], ["O", 0.2537, 0.6466, 0.4683], ["O", 0.7324, 0.4559, 0.9592], ["O", 0.6892, 0.8932, 0.8627], ["O", 0.9365, 0.6635, 0.7346], ["Si", 0.9366, 0.9204, 0.9257], ["Al", 0.7531, 0.7522, 0.8746], ["Si", 0.4564, 0.1751, 0.821], ["O", 0.3119, 0.5372, 0.947], ["O", 0.4252, 0.6986, 0.743], ["O", 0.2621, 0.1065, 0.7166], ["Si", 0.029, 0.3831, 0.8564], ["Al", 0.8465, 0.7835, 0.7523], ["Al", 0.4181, 0.6624, 0.8024], ["Si", 0.915, 0.9207, 0.5026], ["Al", 0.2918, 0.7733, 0.6381], ["Al", 0.8938, 0.5395, 0.687], ["Al", 0.1261, 0.1048, 0.5023], ["Al", 0.5341, 0.7054, 0.6014], ["Al", 0.5852, 0.147, 0.4942], ["O", 0.493, 0.9459, 0.7353], ["Si", 0.0125, 0.5668, 0.9177], ["Al", 0.5556, 0.829, 0.9279], ["O", 0.6651, 0.304, 0.674], ["O", 0.5247, 0.5206, 0.9169], ["O", 0.6666, 0.0525, 0.6589], ["Al", 0.5746, 0.4174, 0.7927], ["O", 0.0739, 0.8015, 0.6897], ["Al", 0.3242, 0.9198, 0.8985], ["O", 0.3593, 0.3857, 0.8887], ["O", 0.9663, 0.2567, 0.616], ["O", 0.8321, 0.0102, 0.94], ["O", 0.6799, 0.1444, 0.7304], ["O", 0.3089, 0.2791, 0.5735], ["Si", 0.9524, 0.269, 0.6642], ["O", 0.0867, 0.1844, 0.5454], ["O", 0.871, 0.7891, 0.8055], ["Si", 0.3566, 0.94, 0.4873], ["O", 0.2086, 0.7091, 0.9859], ["Si", 0.0662, 0.6723, 0.7103], ["Al", 0.1839, 0.7222, 0.8588], ["O", 0.9, 0.3929, 0.6773], ["Al", 0.3399, 0.531, 0.4838], ["Si", 0.9906, 0.9187, 0.6926], ["O", 0.3738, 0.8821, 0.4418], ["O", 0.6404, 0.1083, 0.4452], ["Al", 0.5442, 0.9155, 0.8397], ["O", 0.3075, 0.8304, 0.6879], ["O", 0.1663, 0.3927, 0.8449], ["O", 0.6036, 0.7677, 0.6501], ["Si", 0.1801, 0.9761, 0.8179], ["O", 0.3739, 0.3651, 0.6459], ["O", 0.3687, 0.4077, 0.4491], ["O", 0.5901, 0.9596, 0.5873], ["Si", 0.4974, 0.0794, 0.5799], ["Al", 0.7225, 0.2721, 0.8411], ["O", 0.9, 0.8243, 0.8841], ["O", 0.6248, 0.6237, 0.9927], ["Si", 0.3464, 0.247, 0.6196], ["Al", 0.3076, 0.6977, 0.9457], ["O", 0.8785, 0.2618, 0.9461], ["O", 0.6451, 0.989, 0.7986], ["O", 0.3322, 0.2369, 0.83], ["Al", 0.6446, 0.579, 0.9413], ["O", 0.2441, 0.4569, 0.5169], ["O", 0.5137, 0.7928, 0.8054], ["O", 0.7436, 0.524, 0.7088], ["O", 0.2841, 0.6847, 0.8236], ["O", 0.7651, 0.8409, 0.6024], ["O", 0.4646, 0.0397, 0.4825], ["O", 0.5704, 0.1466, 0.5454], ["O", 0.2044, 0.2354, 0.4848], ["Si", 0.1682, 0.1358, 0.6814], ["Al", 0.6717, 0.6575, 0.685], ["O", 0.4502, 0.131, 0.7729], ["Si", 0.1104, 0.5174, 0.5254], ["Si", 0.7722, 0.3747, 0.504], ["O", 0.4692, 0.166, 0.6179], ["O", 0.1125, 0.1284, 0.9734], ["Al", 0.4275, 0.5063, 0.6451], ["O", 0.5646, 0.2755, 0.8227], ["Al", 0.0753, 0.7662, 0.5679], ["O", 0.3748, 0.8359, 0.5201], ["O", 0.9812, 0.2528, 0.8515], ["O", 0.1983, 0.2175, 0.8971], ["O", 0.1951, 0.6599, 0.7332], ["O", 0.2017, 0.8253, 0.5954], ["O", 0.8992, 0.9974, 0.8373], ["O", 0.6597, 0.1645, 0.971], ["Si", 0.3149, 0.7033, 0.7104], ["O", 0.2751, 0.001, 0.9415], ["O", 0.9624, 0.8234, 0.9589], ["O", 0.2439, 0.1644, 0.6406], ["O", 0.6055, 0.9423, 0.9554], ["O", 0.8145, 0.6659, 0.6578], ["O", 0.6638, 0.7185, 0.9167], ["O", 0.8896, 0.8666, 0.4556], ["O", 0.0807, 0.6361, 0.8829], ["Al", 0.6257, 0.6225, 0.5091], ["O", 0.0563, 0.5716, 0.9646], ["O", 0.3721, 0.0229, 0.5682], ["O", 0.871, 0.5729, 0.917], ["O", 0.7748, 0.3892, 0.8776], ["O", 0.5587, 0.5283, 0.6771], ["Al", 0.5859, 0.061, 0.7565], ["O", 0.0067, 0.8556, 0.5314], ["O", 0.6874, 0.7573, 0.7327], ["O", 0.4664, 0.8695, 0.886], ["O", 0.2456, 0.9932, 0.861], ["O", 0.0244, 0.5237, 0.4869], ["O", 0.8569, 0.1687, 0.6789], ["Si", 0.7155, 0.1676, 0.684], ["Al", 0.5447, 0.8068, 0.7524], ["Si", 0.8682, 0.7767, 0.6301], ["O", 0.4868, 0.0625, 0.8479], ["O", 0.0888, 0.0755, 0.8043], ["O", 0.9734, 0.7306, 0.6043], ["Al", 0.8477, 0.4096, 0.9264], ["O", 0.573, 0.3865, 0.7418], ["O", 0.8023, 0.1703, 0.8099], ["Al", 0.6907, 0.8651, 0.5549], ["Al", 0.1546, 0.0914, 0.9215], ["O", 0.7272, 0.4156, 0.8081], ["Si", 0.8028, 0.4928, 0.8412], ["O", 0.0921, 0.8495, 0.8323], ["O", 0.6899, 0.7297, 0.4795], ["Si", 0.9466, 0.8627, 0.8372], ["O", 0.2276, 0.9955, 0.4934], ["O", 0.0766, 0.0225, 0.6783], ["O", 0.4456, 0.7569, 0.9588], ["O", 0.44, 0.3413, 0.9628], ["O", 0.7215, 0.1513, 0.8793], ["O", 0.1276, 0.6365, 0.5491], ["Al", 0.3327, 0.8771, 0.5683], ["O", 0.7186, 0.5008, 0.5155], ["O", 0.044, 0.5728, 0.6775], ["O", 0.0413, 0.9958, 0.9064], ["O", 0.2722, 0.9425, 0.7829], ["O", 0.6668, 0.2836, 0.4873], ["Si", 0.4145, 0.4413, 0.9295], ["O", 0.4928, 0.5341, 0.8071], ["O", 0.0767, 0.244, 0.6887], ["O", 0.2576, 0.7772, 0.903], ["O", 0.4965, 0.5634, 0.4832], ["Si", 0.6383, 0.4217, 0.7009], ["Al", 0.768, 0.1524, 0.9312], ["Al", 0.7436, 0.0358, 0.8387], ["O", 0.7871, 0.9412, 0.5234], ["O", 0.413, 0.8007, 0.6062], ["Al", 0.203, 0.3058, 0.5375], ["O", 0.0145, 0.4198, 0.9058], ["O", 0.9438, 0.4773, 0.8323], ["O", 0.6132, 0.7262, 0.5542], ["Al", 0.3503, 0.0227, 0.7466], ["O", 0.8869, 0.8913, 0.659], ["O", 0.7542, 0.6225, 0.8463], ["O", 0.8441, 0.3724, 0.4582]]}, "definitions": "The barrier for holes is the channel's valence edge less the insulator's, and that for electrons is the insulator's conduction edge less the channel's. By our own rule, the glass's valence edge passes over one filled level for every 20 anions, which in oxides usually puts it 0.2 to 0.7 eV under the highest, and with nitrogen can put it further. Its conduction edge passes over up to as many empty levels that are spread over fewer than ten atoms.", "run_times": ["r²SCAN and HSE06 on the channel's crystal in our DFT code (8 atoms): 46 s on 16 vCPUs (Intel Xeon).", "melt, quench and vibrations of the glass with PET-MAD, 6 runs (116 atoms): 2,317 to 2,415 s each on 4 vCPUs (AMD EPYC).", "r²SCAN relaxation of the glass in our DFT code, 6 runs (116 atoms): 118 to 211 s each on 16 vCPUs (AMD EPYC, Intel Xeon).", "levels of the glass in our DFT code, once with HSE06 and twice with dielectric-dependent PBE0, 6 runs (116 atoms): 167 to 314 s each on 16 vCPUs (AMD EPYC, Intel Xeon).", "melt and quench of the insulator on the channel with PET-MAD, 10 runs (254 atoms): 567 to 1,715 s each on 16 vCPUs (AMD EPYC, Intel Xeon).", "r²SCAN relaxation of the stack in our DFT code, 10 runs (254 atoms): 261 to 694 s each on 16 vCPUs (Intel Xeon)."]}